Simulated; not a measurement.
{"formula": "Zn2Ge3O8", "space_group": "P4_332", "property": "effective masses", "method": {"name": "r²SCAN without spin–orbit coupling or phonons, as the bare bands' conductivity masses, averaged over each edge's carriers at 300 K", "program": "The DFT code and BoltzTraP2 26.3.1"}, "notes": ["The distance to the next band is the least at one k-point, among the states within 0.1 eV of the edge.", "The remaining notes are on the crystal's structure and ground state.", "The gap in r²SCAN is typically 20 to 30% too narrow, by our tests."], "caution": "Some of these results are doubtful; see the notes after them.", "structure": {"cell": {"a": 8.217}, "sites": [["Zn", "8c", 0.0027, 0.0027, 0.0027], ["Ge", "12d", 0.125, 0.3714, 0.8786], ["O", "8c", 0.3877, 0.3877, 0.3877], ["O", "24e", 0.0986, 0.1394, 0.3959]], "relaxed_in": "r²SCAN", "starting_structure": "a calculated one from the Materials Project"}, "values": {"electron_mass_mₑ": 0.3, "electron_density_of_states_mass_mₑ": 0.29, "effective_density_of_conduction_states_at_300_K_per_cm3": 4e+18, "conduction_bottom_at": "Γ", "distance_to_the_next_conduction_band_eV": 2.45, "hole_mass_mₑ": 4.2, "hole_density_of_states_mass_mₑ": 13, "effective_density_of_valence_states_at_300_K_per_cm3": 1.1e+21, "valence_top_at": "M", "distance_to_the_next_valence_band_eV": 0.0}, "ground_state": {"method": "r²SCAN", "program": "dft", "energy_above_hull_meV_per_atom": 5, "magnetic_order": "none"}, "notes_on_the_results": {"notes": ["Two bands meet at the valence top."], "on_the_method": {"known_error": "We have no test on bands as narrow as its holes', whose masses depend strongly on the functional, and whose real carriers often hop as small polarons, while in our tests the electrons' masses of 12 semiconductors were 8% off HSE06's."}}, "run_times": {"this_property": ["r²SCAN single point with band energies, 6 runs (52 atoms, 3×3×3 k-mesh): from 28 s (bands at 8 k-points) to 17 min (bands at 320 k-points) on 16 vCPUs (AMD EPYC), summing to 41 min.", "BoltzTraP2, band interpolation and Boltzmann transport (52 atoms, 18 bands, 184 irreducible k-points): 6 s on 4 vCPUs (AMD EPYC).", "Together these used 11 vCPU-hours."]}}